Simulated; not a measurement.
{"formula": "K2EuF6", "space_group": "Immm", "property": "lattice thermal conductivity", "of": {"temperature_K": 600}, "method": {"name": "the phonons' Boltzmann equation with three-phonon, four-phonon and isotope scattering but none by spins, and wave-like tunnelling between branches, on forces from r²SCAN", "program": "The DFT code, phono3py 4.13 and FourPhonon 1.3, with our own scripts for the force constants", "known_error": "In our tests near 300 K, some in PBEsol, crystals that were too anharmonic for this method or had imaginary modes came out at 0.3 to 4 times the measured value."}, "notes": ["The crystal is taken as perfectly ordered, and any mixing of its elements on one kind of site, as in a solid solution, would usually lower the conductivity, and greatly if their masses differ widely.", "The forces are those of the ferromagnetic state that was calculated, at 0 K. Heat that the spins carry is left out, and so is their scattering of phonons. That scattering would lower the lattice's part, above all where the spins are disordered. In our test at 300 K, MnF₂, MnO and MnTe, and NiO and Fe₂O₃ with a U, came out at 0.7 to 1.4 times their measured conductivities, but Cr₂O₃ at 3.4 times.", "An element's sites are numbered in the order in which the structure lists them.", "Wavevectors q are in the reciprocal axes of the conventional cell.", "The remaining notes are on the crystal's structure and ground state.", "r²SCAN puts Eu's filled 4f levels too high, which narrows the gap of a compound of divalent Eu or closes it, and its volume can be 5% too small. It also binds trivalent Eu too weakly, by about 0.6 eV for each Eu atom beyond its usual error, in our test against measurement.", "Beside the open 4f shell of trivalent Ce, Eu or Yb, the gap in r²SCAN usually opens at the 4f levels, and was 4 to 8 times too narrow in our tests on five oxides.", "r²SCAN can choose the wrong magnetic order, or give one to a crystal that really has none."], "caution": "Some of these results are doubtful; see the notes after them.", "structure": {"cell": {"a": 4.033, "b": 6.112, "c": 12.105}, "sites": [["K", "4i", 0, 0, 0.3354], ["Eu", "2a", 0, 0, 0], ["F", "4h", 0, 0.2986, 0.5], ["F", "8l", 0, 0.2203, 0.1411]], "relaxed_in": "r²SCAN", "starting_structure": "a guess, made by putting other elements into another crystal's structure, and relaxing or resizing it with learned potentials"}, "values": {"conductivity_W_per_m_K": null}, "ground_state": {"method": "r²SCAN", "program": "dft", "energy_above_hull_meV_per_atom": 0, "magnetic_order": "ferromagnetic", "kind_of_order_is_decided_in_this_method": false}, "notes_on_the_results": {"notes": ["The conductivity isn't settled, since in displacements as large as thermal motion's at 600 K the cubic forces are 36.1% of the harmonic ones, and we trust force constants of the lattice at rest only up to 30%. The fitted force constants give no imaginary phonon.", "Its phonons' widths are on average 12.9% of their frequencies, where we trust this perturbation theory only up to 8%. The solution itself came to 1.12 W/(m K), as a mean over directions. That and the figures below may be far off, and count as no values. In our tests, crystals that were too anharmonic mostly came out at 0.4 to 0.9 times their measured conductivities, but CuI at 4 times. The force constants were fitted to the forces in 132 randomly displaced supercells, without the long-range forces of Born charges, which couldn't be calculated.", "By direction, the solution came to 1.56 W/(m K) along a, 0.97 along b and 0.84 along c.", "The heat capacity is 2.44 MJ/(m³ K). In displacements as large as classical thermal motion's, the cubic forces are 36% of the harmonic ones. The strongest bonds set that figure, which says little of a loosely held atom. Over all the modes, most of which carry little heat, the phonons' widths are on average 12.9% of their frequencies. Four-phonon collisions make 21% of the scattering of those that carry the heat.", "Half of the heat is carried by phonons below 45 cm⁻¹, and nine tenths below 149, in a spectrum that reaches 404. Half is carried by free paths of over 6.4 nm, in modes that hold 1.1% of the heat capacity. Half is carried by phonons that are faster than 2.2 km/s, and half by those that live longer than 2.4 ps. These medians follow whichever modes still carry the heat, so more scattering can raise them.", "By frequency, in steps of 20 cm⁻¹ from zero, the shares of the heat are 12, 30, 20, 14, 6, 4, 3, 2, 2 and 2%, with 5% above 200. By branch, counted from the lowest at each wavevector, the first 6 carry 29, 25, 27, 3, 2 and 2%, and the other 21 together 12%.", "These are the 8 modes with the largest shares of the heat on this mesh of 1,170 wavevectors, each with its number of equivalent wavevectors, its frequency, speed and lifetime, and their joint share: branch 1 at q = (0, 0, 1/5), ×2, 9 cm⁻¹, 1.6 km/s, 130 ps, 2.9%; branch 3 at q = (0, 1/9, 0), ×2, 25 cm⁻¹, 4.0 km/s, 16 ps, 2.7%; branch 3 at q = (1/13, 0, 0), ×2, 30 cm⁻¹, 4.8 km/s, 9.8 ps, 2.6%; branch 3 at q = (1/13, 0, 1/5), ×4, 34 cm⁻¹, 4.3 km/s, 7.3 ps, 2.4%; branch 1 at q = (1/13, 0, 0), ×2, 11 cm⁻¹, 1.8 km/s, 65 ps, 2.4%; branch 3 at q = (1/13, 1/9, 1/5), ×8, 42 cm⁻¹, 4.0 km/s, 3.6 ps, 1.9%; branch 3 at q = (1/13, 1/9, 0), ×4, 40 cm⁻¹, 4.4 km/s, 3.9 ps, 1.4%; branch 3 at q = (0, 0, 1/5), ×2, 23 cm⁻¹, 4.0 km/s, 9.2 ps, 1.4%. The modes nearest Γ also stand for the longer waves that the mesh misses, so their shares, and those of the lowest frequencies, depend on the mesh. The four-phonon rates are sampled at random, so the lifetime and share of a mode that is scattered mostly that way can be far off.", "It would be 21% higher without four-phonon scattering, the same with one isotope of each element, and the same by relaxation times, which treat every collision as resisting the flow. Tunnelling between modes gives 26% of it, or 0.29 W/(m K), which is left out of the shares of the heat above. Our own correction for the longest sound waves, which phono3py's mesh samples poorly, gives 9% of the conductivity. In grains of 100 nm, whose walls scatter every phonon, it is 1.01 W/(m K), or 90% as much. That includes 0.29 W/(m K) of tunnelling, which was calculated again with the walls' scattering added to the modes' widths. Of the heat in those grains, tunnelling aside, half is carried below 52 cm⁻¹ and nine tenths below 162, and the lowest three branches carry 78%. With tunnelling, the conductivity within such a grain is 1.41 W/(m K) along a, 0.88 along b and 0.73 along c. Tunnelling isn't calculated again for the mean values without four-phonon scattering and with one isotope of each element, but is held at 0.29 W/(m K).", "By the fitted force constants, the lowest optical mode at Γ is 109 cm⁻¹, moving the atoms mostly along a, with 85% of its kinetic energy on K and 15% on F (15% on F2); and the lowest mode of the waves that double the cell, at the zone-boundary point q = (0, 0, 1), is 32 cm⁻¹, moving the atoms mostly along a, with 49% of its kinetic energy on Eu, 32% on F (20% on F2 and 11% on F1) and 19% on K. Under 40 cm⁻¹ the fit can be off by tens of cm⁻¹, and can hide a weak instability. A mode can be low because its atoms are heavy, so these shares needn't show which atom is held most loosely.", "At 600 K its phonons are strongly damped. Heat then also shifts their frequencies, which is left out, and can change the value by a third or more.", "A separate calculation of its harmonic spectrum, by frozen waves, found no imaginary mode at its own wavevectors.", "The remaining notes are on the crystal's structure and ground state.", "Learned potentials relaxed some other structures of this formula and put them higher, and DFT didn't calculate them, so one may still be lower.", "Its Eu has a moment of about 6 μB, which marks it as trivalent, or nearly so. The real trivalent ion has no moment in its ground state, since its orbital moment, which is left out here, cancels its spin. r²SCAN also puts its one empty majority-spin 4f level at or just above the Fermi level, which closes any real gap or makes it far too narrow.", "The magnetic order is undecided, since the lowest states are too close to rank with confidence."]}, "run_times": {"this_property": ["Drawing of randomly displaced supercells: 1 s on 4 vCPUs (Intel Xeon).", "r²SCAN single point, 136 runs (spin-polarised): from 13 s (27 atoms, 32 k-points) to 4.2 min (45 atoms, 60 k-points) on 16 vCPUs, summing to 2.3 h.", "PBEsol+U single point, 5 runs (9 atoms, spin-polarised): from 5 s (45 k-points, light settings) to 22 s (648 k-points) on 4 vCPUs (Intel Xeon), summing to 50 s.", "PBEsol+U search for the lowest filling of the orbitals, 2 runs (9 atoms, 16 k-points, spin-polarised, light settings): 5 to 17 s each on 4 vCPUs (Intel Xeon).", "PBEsol+U relaxation (9 atoms, 243 k-points, spin-polarised, 6 steps): 20 s on 16 vCPUs (Intel Xeon).", "PBEsol+U single point with band energies, 2 runs (9 atoms, 648 k-points, spin-polarised): 10 s (bands at 8 k-points) and 16 s (bands at 249 k-points) on 16 vCPUs (Intel Xeon).", "phono3py and FourPhonon, phonon Boltzmann transport with three-phonon scattering and randomly sampled four-phonon processes, after a fit of force constants to given forces (9 atoms, 1,170 three-phonon q-points): 3.0 min on 16 vCPUs (AMD EPYC).", "Together these used 39 vCPU-hours."]}}